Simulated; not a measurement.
{"formula": "Ba2MgAsP", "space_group": "Cmc2_1", "property": "second-order optical susceptibility", "method": {"name": "r²SCAN perturbation theory to third order, for the electrons at low frequency with the ions held, on the structure from r²SCAN+rVV10", "program": "The DFT code, with our own scripts for the figures over directions", "known_error": "In our tests on CdTe, ZnGeP₂, GaAs and ZnO, whose gaps in r²SCAN are under 1.5 eV, the largest entries were 1.2, 1.2, 1.35 and 3.2 times those measured with infrared light (ZnO's by Zu et al., arXiv:2304.14532), and a smaller entry was far rougher."}, "notes": ["The response has local fields but no excitons, and keeps r²SCAN's own gap, which is about 1.3 eV on its k-mesh, though a mesh can miss the band edges.", "d is half of χ⁽²⁾, in Voigt's notation with x, y and z along a, b and c. Symmetry, and Kleinman's at low frequency, gives the entries that aren't listed, and all change sign in the inverted crystal.", "A powder's d is Kurtz and Perry's root mean square over orientations, which ignores phase matching. The largest d is a size, without its sign.", "The remaining notes are on the crystal's structure and ground state.", "The gap in r²SCAN+rVV10 is typically 20 to 30% too narrow, by our tests."], "structure": {"cell": {"a": 4.539, "b": 17.186, "c": 7.99}, "sites": [["Ba", "4a", 0, 0.0417, 0], ["Ba", "4a", 0, 0.2008, 0.3191], ["Mg", "4a", 0, 0.4087, 0.1383], ["As", "4a", 0, 0.1686, 0.7116], ["P", "4a", 0, 0.4466, 0.8044]], "relaxed_in": "r²SCAN+rVV10", "starting_structure": "a calculated one, made by putting other elements into a structure from the Materials Project or the Crystallography Open Database and relaxing it with the learned potential PET-OMat"}, "values": {"powder_d_pm_per_V": 11.4, "largest_d_with_pump_and_harmonic_polarised_alike_pm_per_V": 20.2, "light_polarised_for_that_d": "along c", "d_pm_per_V": {"d33": 20.2, "d31": -10.9, "d32": -10.5}, "refractive_indices_for_light_polarised": {"along a": 2.806, "along b": 2.729, "along c": 2.829}, "miller_ratio_pm_per_V": 0.037}, "ground_state": {"method": "r²SCAN+rVV10", "program": "dft", "energy_above_hull_meV_per_atom": 9, "magnetic_order": "none"}, "notes_on_the_results": {"notes": ["Miller's ratio is the powder's d over the cube of the mean linear susceptibility. The run bounds its own numerical error at 0.01 pm/V in an entry of d."]}, "run_times": {"this_property": ["r²SCAN DFPT Raman tensors and χ⁽²⁾ with their ground state (10 atoms, 75 k-points, 726-point k-mesh for the density and further k-points of its own for the field's response): 4.5 min on 16 vCPUs (AMD EPYC)."]}}